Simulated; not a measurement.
{"formula": "AlTaO4", "space_group": "I4_1md", "property": "point defect", "of": {"defect": "F on O's site", "site": ["O", "8b", 0, 0.1997, 0.2486]}, "method": {"name": "r²SCAN supercell at one k-point, searched from several starting structures in PBEsol, corrected for its size, and set against HSE06's band edges", "program": "VASP 6.6.1, with our DFT code for the band edges and the permittivity, and pydefect 0.10.1 for the correction"}, "notes": ["Charges from +1 to −1 were calculated, in a supercell of 96 atoms whose images lie 10.9 Å apart. There, at one mean-value k-point, away from Γ, VASP relaxed eleven defect structures with PBEsol, and then, with r²SCAN, the best at each charge that the defect held. A relaxation stops, often at its first step in the second functional, once it is predicted to gain under 4 meV more in the first or 8 meV in the second, and that gain is counted. One that runs out of steps may have up to 50 meV left. The size correction (after Kumagai and Oba) uses a static permittivity of 18 to 35 by axis. Of two sites it is on the one that is lowest at a charge of +1, by 0.14 eV in PBEsol. Its other charges were started only there, and on another site its levels may differ.", "Only the nearest neighbours are listed, so longer bonds may be left out. In such a compound of Ta, HSE06's gap may be too wide as well as too narrow, and the levels' depths err with it. The edges' error also passes into the formation energies of charged states, and of those with a shallow or localised carrier.", "The remaining notes are on the crystal's structure and ground state.", "In a wide-gap oxide of Ti, V, Nb, Ta, Mo or W, the gap in r²SCAN is typically 0 to 15% below the measured edge of absorption, by our tests."], "caution": "Some of these results are doubtful; see the notes after them.", "values": {"host_band_gap_eV": 4.28, "stable_charges": [1, 0], "further_charges_may_be_stable": true, "transition_levels": [{"charges": "+1/0", "above_valence_band_eV": 3.52, "below_conduction_band_eV": 0.75, "kind": "electron localised at the defect"}], "formation_energy_with_fermi_level_at_valence_band_top_eV": {"+1": -3.03, "0": 0.49}, "formation_energy_with_fermi_level_in_mid_gap_eV": -0.89, "growth_for_these_energies": {"favours_the_defect": "most", "chemical_potentials_from_elements_at_0_K_eV": {"F": -4.52, "O": -4.23}, "in_equilibrium_with": ["the phases into which the crystal would decompose, in its place", "solid Al₂O₃ from the Materials Project", "solid Ta₂O₅ (structure by analogy)", "solid AlF₃ from the Materials Project", "solid Al₂Ta₆O₁₁ from our own calculations"]}, "unpaired_electrons": {"+1": 0, "0": 1}, "capture_of_a_carrier": {"charge_before": 0, "captures": "hole", "zero_phonon_line_eV": 3.52, "relaxation_energy_eV": 1.07, "mean_phonon_energy_meV": 79, "huang_rhys_factor": 13.6, "classical_barrier_to_nonradiative_capture_eV": 1.4, "emission_peak_if_radiative_eV": 2.45, "emission_width_at_300_K_eV": 0.72}}, "structure": {"cell": {"a": 6.468, "c": 5.914}, "sites": [["Al", "4a", 0, 0, 0], ["Ta", "4a", 0, 0, 0.4895], ["O", "8b", 0, 0.1941, 0.7623], ["O", "8b", 0, 0.1997, 0.2486]], "relaxed_in": "r²SCAN", "starting_structure": "a calculated one from the Alexandria database"}, "ground_state": {"method": "r²SCAN", "program": "our DFT code", "energy_above_hull_meV_per_atom": 42, "magnetic_order": "none"}, "notes_on_the_results": {"notes": ["Aligned by the mean electrostatic potential, HSE06's valence-band top lies 0.77 eV below r²SCAN's, and its conduction-band bottom 0.31 eV above r²SCAN's, whose gap is 3.19 eV with the supercell's settings. These values leave out spin–orbit coupling, which narrows the ground state's gap by 0.03 eV. Unless it is said below, a deep level stays put while those edges move, so its depth changes by that edge's shift.", "At the level (+1/0) the electron is localised on a single Ta (one with 1 F and 5 O neighbours). Its energy is taken from the orbital that it fills, in the distorted cell with that orbital empty, since r²SCAN would spread it out, and moves with the conduction-band bottom from r²SCAN to HSE06. It isn't known whether the defect can turn negative, since no starting structure put a second electron into the first one's distortion.", "At a charge of +1, it has 2 Al at 2.01 to 2.06 Å and 1 Ta at 2.19 Å, where O had 1 Ta at 1.92 Å and 2 Al at 1.95 Å. At a charge of 0 the defect has the localised electron. 79% of its orbital is on one Ta. The Ta's 5 bonds to O, of 1.88 to 2.02 Å, lengthen by between 0.01 and 0.12 Å, and its bond to F, of 2.19 Å, shortens by 0.02 Å.", "These energies put the crystal 14 meV per atom above its competing phases of other formulas, which is within the functional's error, so it is taken as level with them, which narrows the chemical potentials' range or fixes them.", "At a charge of 0 the defect can capture a hole from the valence-band top, which frees 3.52 eV. The atoms then move, by 2.6 amu^½ Å in mass-weighted distance, and give 1.07 eV to phonons, so the emission peaks at 2.45 eV. Of that relaxation, 0.38 eV is the correction for the cell's size, mostly for the ions' polarisation beyond it. The motion and its forces are only those within the cell. By the forces that set off that motion, the phonons' mean energy is 79 meV, and so the Huang–Rhys factor is 14. That makes the band 0.68 eV wide at half its height in the cold, and 0.72 eV at 300 K. The two states' parabolas cross 1.4 eV up, which is the classical barrier to capture without light. Any error in HSE06's gap passes into these energies. Stiff modes rule the phonons' mean energy, so the Huang–Rhys factor is a lower bound. The hole is taken from its band's edge, though by this method it first traps itself in this crystal, by 0.43 eV, which would lower the zero-phonon line by as much. In our tests in GaN, this method's emission peaks were 0.15 to 0.9 eV too low.", "At a charge of −1 the extra electrons spread widely from each of the search's usual starting structures that settled in PBEsol, whose conduction band lies too low. So four distorted starting structures were relaxed again at a k-point where that band lies 0.06 eV higher. None gave a settled structure with those electrons localised in the gap. A DX centre isn't ruled out.", "By this method an electron also traps itself in the perfect crystal, by 0.26 eV, so no more than the rest of its depth binds it to the defect.", "F₂ and O₂ are taken as no richer than at 1000 K and 1 bar, and all else is at 0 K. With the Fermi level less than 3.03 eV above the valence-band top its energy is below zero, so it would form until it had pushed the Fermi level back.", "The remaining notes are on the crystal's structure and ground state.", "The crystal lies 42 meV per atom above another structure of this formula, a measured one (COD 9004254) in space group Pbcn."], "on_the_method": {"known_error": "Twenty donors' levels were 0.15 eV from measured ones on average, but the seven deeper than 0.1 eV were 0.4 off and the worst 1.4; formation energies were 0.5 eV off for Schottky and Frenkel pairs, nearly all in halides, and a like calculation of neutral oxygen vacancies was 0.8 eV off."}}, "run_times": {"this_property": ["Our DFT code, r²SCAN single point (12 atoms, 72 k-points): 15 s on 4 vCPUs (Intel Xeon).", "Our DFT code, HSE06 single point (12 atoms, 45 k-points): 11 s on 16 vCPUs (AMD EPYC).", "Our DFT code, r²SCAN single point with band energies (12 atoms, 192 k-points, bands at 4 k-points): 7 s on 4 vCPUs (Intel Xeon).", "Our DFT code, r²SCAN DFPT Γ-point phonons, permittivity and Born charges with their ground state (12 atoms, 72 k-points, further k-points of its own for the field's response): 22 s on 16 vCPUs (AMD EPYC).", "pydefect, finite-size charge corrections, 13 runs: 2 to 3 s each on 4 vCPUs, summing to 29 s.", "Its runs, timed or not, include those on the perfect crystal, and any on an element, but not those behind its hull of competing phases."]}}